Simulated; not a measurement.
{"formula": "ZnMoTeO6", "space_group": "P2_12_12", "property": "point defect", "of": {"defect": "Sb on Te's site"}, "method": {"name": "HSE06 supercell at one k-point, with the atoms held where r²SCAN+rVV10 left them after a search in PBEsol, and corrected for its size", "program": "VASP 6.6.1, with our DFT code for the band gap and the permittivities, and pydefect 0.10.1 for the correction", "known_error": "Twenty donors' levels were 0.13 eV from measured ones on average, but the eight deeper than 0.1 eV were 0.3 off and the worst 1.2."}, "notes": ["Charges from +1 to −1 were calculated, in a supercell of 72 atoms whose images lie 10.3 Å apart. There, at one mean-value k-point, away from Γ, VASP relaxed eight defect structures with PBEsol, and then, with r²SCAN+rVV10, the best at each charge that the defect held. A relaxation stops, often at its first step in the second functional, once it is predicted to gain under 4 meV more in the first or 8 meV in the second, and that gain is counted. One that runs out of steps may have up to 50 meV left. The size correction (after Kumagai and Oba) uses a static permittivity of 7 to 23 by axis.", "Only the nearest neighbours are listed, so longer bonds may be left out.", "In such a compound of Mo, HSE06's gap may be too wide as well as too narrow, and the levels' depths err with it.", "The remaining notes are on the crystal's structure and ground state.", "In a wide-gap oxide of Ti, V, Nb, Ta, Mo or W, the gap in r²SCAN+rVV10 is typically 0 to 15% below the measured edge of absorption, by our tests."], "structure": {"cell": {"a": 5.019, "b": 5.241, "c": 8.812}, "sites": [["Zn", "2a", 0, 0, 0.0237], ["Mo", "2b", 0, 0.5, 0.6892], ["Te", "2b", 0, 0.5, 0.2478], ["O", "4c", 0.1523, 0.2845, 0.5721], ["O", "4c", 0.2238, 0.6745, 0.1072], ["O", "4c", 0.2367, 0.1772, 0.2068]], "relaxed_in": "r²SCAN+rVV10", "starting_structure": "a measured one from the Crystallography Open Database"}, "values": {"host_band_gap_eV": 4.13, "stable_charges": [1, -1], "transition_levels": [{"charges": "+1/-1", "above_valence_band_eV": 2.08, "below_conduction_band_eV": 2.05}]}, "ground_state": {"method": "r²SCAN+rVV10", "program": "our DFT code", "energy_above_hull_meV_per_atom": 13, "magnetic_order": "none"}, "notes_on_the_results": {"notes": ["VASP then ran HSE06 on four of the defect's structures and on the perfect cell, with the atoms held. Those are the states that were stable in r²SCAN or might become so, and the hybrid hasn't tested any other charge. The valence-band top is the perfect cell's highest level, moved by r²SCAN's step from its k-point to the true top, and the gap of 4.1 eV is HSE06's by our DFT code. These values leave out spin–orbit coupling, which narrows the ground state's gap by 0.03 eV.", "As the Fermi level rises through the gap, the defect's charge goes from +1 to −1. (+1/−1) lies 2.08 eV above the valence-band top and 2.05 eV below the conduction-band bottom. It takes more than one electron at once (negative U), and there the charge 0 lies 0.37 eV higher.", "Counting from the valence-band top, the study from r²SCAN+rVV10's energies, in the same gap, has (+1/−1) at 1.98 eV.", "At a charge of −1, it has 4 O at 2.00 to 2.18 Å, where Te had 4 O at 1.91 to 2.10 Å. At a charge of +1, it has 6 O at 1.95 to 2.08 Å, where Te had 4 O at 1.91 to 2.10 Å, and 4 O atoms have moved 0.6 to 0.8 Å towards the defect's site."]}, "run_times": {"this_property": ["Our DFT code, r²SCAN single point, 2 runs (18 atoms): 11 s (48 k-points) and 30 s (150 k-points) on 4 vCPUs (Intel Xeon 6975P-C).", "Our DFT code, r²SCAN single point with band energies (18 atoms, 48 k-points, bands at 71 k-points): 10 s on 16 vCPUs (AMD EPYC).", "Our DFT code, r²SCAN single point with band energies, 3 runs (18 atoms): from 12 s (48 k-points, bands at 17 k-points) to 40 s (48 k-points, bands at 46 k-points) on 4 vCPUs (Intel Xeon), summing to 71 s.", "Our DFT code, HSE06 single point with band energies (18 atoms, 24 k-points, bands at 7 k-points): 1.7 min on 16 vCPUs (AMD EPYC).", "Our DFT code, r²SCAN DFPT Γ-point phonons, permittivity and Born charges with their ground state (18 atoms, 48 k-points, further k-points of its own for the field's response): 4.5 min on 4 vCPUs (Intel Xeon Platinum 8488C).", "pydefect, finite-size charge corrections, 16 runs: 2 to 3 s each on 4 vCPUs (Intel Xeon), summing to 33 s.", "Its runs, timed or not, include those on the perfect crystal, and the semilocal search for the defect's structures."]}}